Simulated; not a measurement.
{"formula": "RbLiS", "space_group": "P4/nmm", "property": "quasiparticle band gap", "method": {"name": "G₀W₀ from r²SCAN, without phonons or spin–orbit coupling, but for the values that name the coupling", "program": "dft", "known_error": "In our tests on 44 semiconductors without heavy atoms, none an oxide, G₀W₀ from r²SCAN missed the measured band gap by 0.15 eV on average, and was more often too wide."}, "notes": ["For the gap with spin–orbit coupling, each band edge is moved as the coupling moves it in r²SCAN.", "Excitons absorb light below this gap: by some tens of meV in a covalent semiconductor, by up to several tenths of an eV in an oxide, and by 1 to 4 eV where molecular ions or separate groups, such as NO₂⁻ or VO₄³⁻, hold them.", "The DFT code gives the quasiparticle levels, and our own scripts extrapolate them in plane waves and k-points and interpolate them onto a denser mesh of k-points."], "caution": "The crystal's structure or ground state is in some doubt; see the notes after the results.", "structure": {"origin_choice": 2, "cell": {"a": 4.41, "c": 7.266}, "sites": [["Rb", "2c", 0.25, 0.25, 0.3407], ["Li", "2a", 0.75, 0.25, 0], ["S", "2c", 0.25, 0.25, 0.8247]], "relaxed_in": "r²SCAN", "starting_structure": "a measured one from the Crystallography Open Database"}, "values": {"band_gap_eV": 4.83, "gap_type": "indirect", "valence_top_at": "Z", "conduction_bottom_at": "Γ", "least_direct_gap_eV": 4.89, "least_direct_gap_at": "Γ", "numerical_error_eV": 0.06, "quasiparticle_weight_at_valence_top": 0.78, "quasiparticle_weight_at_conduction_bottom": 0.84, "gap_between_the_same_states_in_r²SCAN_eV": 3.42, "gap_between_the_same_states_with_bare_exchange_eV": 9.8, "band_gap_with_spin_orbit_eV": 4.8, "least_direct_gap_with_spin_orbit_eV": 4.86}, "ground_state": {"method": "r²SCAN", "program": "dft", "energy_above_hull_meV_per_atom": 0, "band_gap_eV": 3.42, "magnetic_order": "none"}, "notes_on_the_results": {"notes": ["On 64 k-points, with the screening and the empty bands cut off at 100 eV, G₀W₀'s gap is an unconverged 4.61 eV. Extrapolating the mesh, from 32 and 64 points, changes that by −0.01 eV. Extrapolating the basis, by runs with harder PAW files and cutoffs of up to 260 eV on a coarser mesh, and by a remainder that is fitted to higher cutoffs in small cells, changes it by +0.23 eV. The numerical error is about ±0.06 eV, mostly from the basis.", "The remaining notes are on the crystal's structure and ground state.", "Learned potentials relaxed some other structures of this formula and put them higher, and DFT didn't calculate them, so one may still be lower."]}, "run_times": {"this_property": ["G₀W₀@r²SCAN quasiparticle energies with their ground state, 6 runs (6 atoms): from 6 s (4 k-points, 339 bands, 100 eV screening cutoff) to 39 s (64 k-points, 339 bands, 100 eV screening cutoff) on 4 vCPUs (AMD EPYC), summing to 1.9 min.", "r²SCAN single point with band energies (6 atoms, 64 k-points, bands at 8 k-points): 5 s on 4 vCPUs (AMD EPYC).", "r²SCAN+SOC single point with band energies (6 atoms, 64 k-points, with a search for the band edges over many further k-points): 5 s on 16 vCPUs (AMD EPYC).", "Together these used 9.4 vCPU-minutes."]}}